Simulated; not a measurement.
{"formula": "Sn2MoO6", "space_group": "P321", "property": "band gap and magnetic moments under pressure", "method": {"name": "r²SCAN+U (U = 2.7 eV on Mo), from cells of slightly less and more volume with the shape and atoms relaxed, at 0 K", "program": "dft", "known_error": "In our tests of r²SCAN on nine mostly stiff crystals without moments, the gap's dE/d ln V was on average 1.0 eV from the measured one and its dE/dP 7 meV per GPa, though a soft crystal's error per GPa can be many times that, and those tests say nothing of a magnet's slopes."}, "notes": ["The slopes leave out spin–orbit coupling, which can change them.", "The remaining notes are on the crystal's structure and ground state.", "The gap in r²SCAN+U may be too narrow, but a U on Mo or W can also open a gap in a crystal that is really a metal.", "r²SCAN+U can choose the wrong magnetic order, or give one to a crystal that really has none."], "caution": "Some of these results are doubtful; see the notes after them.", "structure": {"cell": {"a": 8.951, "c": 4.589}, "sites": [["Sn", "3e", 0.3575, 0, 0], ["Sn", "3f", 0.6921, 0, 0.5], ["Mo", "1a", 0, 0, 0], ["Mo", "2d", "1/3", "2/3", 0.496], ["O", "6g", 0.0998, 0.2216, 0.2317], ["O", "6g", 0.1127, 0.5729, 0.2588], ["O", "6g", 0.2173, 0.4452, 0.7332]], "relaxed_in": "r²SCAN+U (U = 2.7 eV on Mo)", "starting_structure": "a calculated one from the Alexandria database"}, "values": {"gap_slope_with_pressure_meV_per_GPa": 30.8, "gap_slope_with_log_volume_eV": -6.26, "least_direct_gap_slope_with_log_volume_eV": -6.18, "log_moment_slope_with_log_volume": 0.07, "hydrostatic_bulk_modulus_GPa": 203}, "ground_state": {"method": "r²SCAN+U", "program": "dft", "energy_above_hull_meV_per_atom": 88, "band_gap_eV": 1.33, "band_gap_with_spin_orbit_eV": 1.33, "magnetic_order": "antiferromagnetic"}, "notes_on_the_results": {"notes": ["With 2% less and more volume (steps of 0.02 in ln V), and the shape and atoms relaxed, in the same magnetic order, the pressure changes by +4.25 and −3.88 GPa, which is a bulk modulus of 203 GPa. Each 1% of volume changes a by 0.27% and c by 0.46%.", "The r²SCAN+U gap changes by +121 meV when squeezed and by −129 meV when stretched, so dE/d ln V is −6.26 eV and dE/dP is 30.8 meV per GPa.", "The least direct gap changes by +120 meV when squeezed and by −128 meV when stretched, so its dE/d ln V is −6.18 eV and its dE/dP is 30.4 meV per GPa.", "The integral of the spin density's size, which is 0.23 μB per atom, changes by −0.14% when squeezed and by +0.15% when stretched, so d ln m/d ln V is 0.07.", "A small strain leads to a lower energy, so the structure may be unstable, and these results are for it with its symmetry kept.", "The remaining notes are on the crystal's structure and ground state.", "Another structure of this formula, one from Alexandria in space group P4_2/mnm, lies 71 meV per atom below the crystal."]}, "run_times": {"this_property": ["r²SCAN+U relaxation in a fixed cell, 5 runs (54 atoms, 72 k-points, spin-polarised): from 63 s (2 steps) to 92 s (4 steps) on 16 vCPUs (AMD EPYC), summing to 6.2 min.", "r²SCAN+U single point with band energies, 3 runs (54 atoms, 72 k-points, bands at 14 k-points, spin-polarised): 49 to 52 s each on 16 vCPUs (AMD EPYC), summing to 2.5 min.", "Together these used 2.3 vCPU-hours."]}}